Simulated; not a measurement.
{"formula": "Ca2Mn2O5", "space_group": "Ima2", "property": "magnetic ground state among collinear orders", "method": {"name": "r²SCAN+U (U = 1.7 eV on Mn)", "program": "dft", "known_error": "On oxides and halides with a U in our tests, it told rightly whether a magnet has a net moment or is an antiferromagnet in 158 of 184, missed measured ordered moments by 0.3 μB on average, and gave an order to 10 of 11 that really have none. Its competing phases and elements may have used any of our builds. Put on one zero, their energies agreed within 0.13 meV per atom in nine of ten, but about one magnetic run in fifty ended in another state."}, "notes": ["The moments are spins alone, and a site's is that within a sphere whose radius is about 0.4 of its atom's shortest bond.", "A label such as Mn1 counts that element's sites, in the structure's order.", "The polarisation is averaged over about 0.1 eV."], "caution": "Some of these results are doubtful; see the notes after them.", "structure": {"cell": {"a": 15.085, "b": 5.47, "c": 5.333}, "sites": [["Ca", "8c", 0.1077, 0.0201, 0], ["Mn", "4a", 0, 0, 0.4939], ["Mn", "4b", 0.25, 0.5576, 0.0386], ["O", "4b", 0.25, 0.5975, 0.4163], ["O", "8c", 0.0119, 0.7481, 0.2459], ["O", "8c", 0.1299, 0.0514, 0.4855]], "relaxed_in": "r²SCAN+U (U = 1.7 eV on Mn)", "starting_structure": "a calculated one from the Materials Project"}, "values": {"magnetic_order": "ferromagnetic", "kind_of_order_is_decided_in_this_method": false, "net_moment_μB_per_formula_unit": 8.0, "magnetisation_T": 0.85, "site_moments_μB": {"Mn1": 3.11, "Mn2": 3.64, "O1": 0.05}, "spin_polarisation_at_fermi_level_percent": 100, "whole_band_gap_of_the_insulating_spin_eV": 3.3, "list_of_orders": [{"order": "parallel spins", "energy_meV_per_magnetic_atom": 0}, {"order": "spins opposed in none of the Mn2–Mn2 pairs at 3.40 Å, half of the Mn1–Mn2 pairs at 3.78 Å, none of the Mn1–Mn1 pairs at 3.83 Å and none at 5.48 Å", "energy_meV_per_magnetic_atom": 28}, {"order": "spins opposed in half of the Mn2–Mn2 pairs at 3.40 Å, none of the Mn1–Mn2 pairs at 3.78 Å, half of the Mn1–Mn1 pairs at 3.83 Å and all at 5.48 Å", "energy_meV_per_magnetic_atom": 42}, {"order": "spins opposed in all of the Mn2–Mn2 pairs at 3.40 Å, all of the Mn1–Mn2 pairs at 3.78 Å, all of the Mn1–Mn1 pairs at 3.83 Å and none at 5.48 Å", "energy_meV_per_magnetic_atom": 202}]}, "ground_state": {"method": "r²SCAN+U", "program": "dft", "energy_above_hull_meV_per_atom": 73}, "notes_on_the_results": {"notes": ["By their coarse meshes of k-points, the list's energies can be several meV off.", "Another structure of this formula, one from the Materials Project in space group Pbam, lies 40 meV per atom below the crystal.", "The pairs that O bridges at over 140° are Mn–O–Mn at 3.79 Å (152°) and 3.82 Å (169°).", "This is the lowest state found from 11 collinear starts. The list's distances and energies, per Mn, are from rougher runs with fewer k-points, on the structure relaxed from parallel spins. The list leaves out further states, from +62 up.", "The electrons with a U may settle in several states, and this is the lowest that a search found in this cell.", "It is a half-metal, with its gap in the minority spin.", "The crystal comes out as a metal with its U, which suits insulators: a U favours moments, and an order of charges or orbitals that would open a gap can be missed."]}}